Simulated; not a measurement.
{"material": "amorphous La₄₀Si₃₄B₂₆ oxynitride with 39% N", "family": "silicate glasses and oxynitrides", "design": {"base": "B", "second": "Si", "second_percent": 34, "third": "La", "third_percent": 40, "fourth": null, "fourth_percent": 0, "nitrogen": 39}, "nominal_atomic_percent": {"B": 10.84, "La": 16.68, "N": 22.73, "O": 35.56, "Si": 14.18}, "method": "One cell of this glass, which learned potentials quenched from the melt and DFT then relaxed. One cell's values scatter about the glass's. Springs kept the hot anions from pairing. So fast a quench leaves more disorder than a real glass has, and the composition may really crystallise or unmix. VASP then calculated the cells in r²SCAN+rVV10 at one k-point, without spin. A cell counts as relaxed if no force is over 0.15 eV/Å. A learned potential proposes how the ions follow a strain or a field, and directions in which it slides are pinned. That can leave one cell's modulus a fifth too high. The moduli are Voigt's averages, an upper bound. Neighbours are counted within 1.32 times the cation's usual distance to its three nearest anions, and their means are over the cations. The mean bond length averages each kind of bond's median. The formation energy is from the elements' crystals and molecules, whose runs had their own cutoff and k-meshes, with no correction. The electrons' responses are plain r²SCAN's. The spectrum is of independent electrons on a finer mesh, with the empty bands raised by HSE06's shift. Tauc's line is fitted where α is 30,000 to 200,000 per cm, and no gap is given where it ends well below the cells' lowest transitions. The index is at 633 nm, from ε∞ in a finite field, with that spectrum's dispersion.", "check_against_measurements": {"summary": "Against measurements on dense films and bulk glasses of oxides and oxynitrides, this method's mean error, and its root-mean-square error in a change, were: density 1% low and 5% (45 cases); Young's modulus 18% low and 21% (29 cases); index 1% high and 3% (34 cases); dielectric constant κ 3% low and 37% (76 cases); Tauc gap 13% low and 23% (31 cases, and 1 with no value). Over amorphous materials of all sorts, they were 1% high and 2% for 50 bond lengths, and 1% high and 13% for 53 coordination numbers. No formation energy or thermal conductivity was compared.", "properties": {"density": {"bar": "met", "least_change_taken_as_resolved": "12%"}, "Young's modulus": {"bar": "missed, with an error in a change of 21% (23% among films), against a bar of 11% and 64% for predicting no change", "least_change_taken_as_resolved": "26%"}, "refractive index": {"bar": "missed, with an error in a change of 4.1% among films, against a bar of 3.5% and 19% for predicting no change", "least_change_taken_as_resolved": "7%"}, "dielectric constant κ": {"bar": "missed, with an error in a change of 37% (45% among films), against a bar of 15% and 90% for predicting no change", "least_change_taken_as_resolved": "57%"}, "Tauc gap": {"bar": "missed, with an error in a change of 23%, against a bar of 9% and 39% for predicting no change", "least_change_taken_as_resolved": "26%"}, "mean bond length": {"bar": "missed, with an error in a change of 2.7% among films, against a bar of 2% and 22% for predicting no change", "least_change_taken_as_resolved": "4%"}, "mean coordination number": {"bar": "missed, with an error in a change of 13% (15% among films), against a bar of 10% and 69% for predicting no change", "least_change_taken_as_resolved": "17%"}}}, "doubts": [], "atoms_in_the_cell": {"B": 10, "La": 16, "N": 22, "O": 34, "Si": 14}, "density_g_per_cm3": 4.436, "youngs_modulus_gpa": 75.335, "mean_coordination": 4.85, "mean_bond_length_angstrom": 2.118, "formation_energy_ev_per_atom": -2.47, "static_dielectric_constant": 12.833, "refractive_index": 1.952, "tauc_gap_ev": 4.457, "bulk_modulus_gpa": 78.41, "shear_modulus_gpa": 28.113, "electronic_dielectric_constant": 3.696, "hse06_gap_between_levels_at_gamma_ev": 3.995, "failures": [], "structure_from_the_learned_potential": {"cubic_cell_side_angstrom": 11.036, "positions_angstrom": {"B": [[6.872, 5.04, 9.426], [0.716, 1.98, 4.103], [6.047, 10.47, 8.46], [4.671, 1.249, 1.244], [6.795, 1.151, 4.783], [2.255, 7.794, 9.366], [2.584, 10.647, 6.504], [5.112, 10.427, 5.517], [8.631, 7.027, 1.001], [9.147, 3.694, 5.954]], "La": [[2.077, 7.619, 3.537], [3.51, 1.667, 4.891], [8.094, 9.136, 6.528], [7.018, 2.131, 7.917], [4.446, 7.735, 6.406], [6.211, 8.326, 3.004], [2.524, 3.371, 1.566], [8.859, 2.277, 2.67], [5.556, 7.525, 10.061], [6.39, 4.257, 1.054], [10.058, 7.024, 8.975], [0.073, 10.542, 2.453], [9.05, 6.266, 4.383], [0.24, 1.937, 7.661], [3.379, 1.757, 9.258], [8.972, 10.435, 10.385]], "N": [[3.225, 6.913, 9.11], [2.251, 4.065, 8.992], [4.369, 6.906, 3.991], [10.565, 7.949, 6.542], [4.637, 4.0, 4.66], [0.778, 5.099, 0.32], [3.802, 5.418, 6.987], [10.502, 1.279, 4.097], [0.375, 5.917, 4.857], [9.088, 4.914, 6.739], [7.585, 3.812, 9.668], [1.247, 8.607, 9.573], [9.316, 3.68, 0.737], [10.088, 10.741, 6.366], [1.121, 3.029, 5.028], [5.666, 0.72, 5.438], [7.21, 6.124, 8.564], [9.171, 2.303, 6.495], [4.631, 2.389, 0.564], [6.483, 4.312, 6.306], [4.517, 0.138, 1.967], [3.722, 10.177, 5.785]], "O": [[4.543, 2.751, 7.216], [7.271, 6.774, 1.104], [2.888, 10.49, 10.827], [2.195, 7.51, 5.817], [5.91, 9.322, 5.23], [5.681, 5.213, 10.181], [1.43, 2.519, 10.814], [8.939, 8.816, 8.713], [8.221, 8.311, 3.751], [1.646, 1.568, 3.114], [9.151, 7.985, 0.224], [0.507, 9.307, 4.407], [9.034, 0.276, 1.598], [10.542, 3.765, 9.336], [0.151, 10.41, 0.117], [2.354, 9.454, 2.117], [4.396, 4.882, 2.068], [1.536, 9.837, 6.817], [0.051, 4.223, 2.756], [6.771, 2.402, 4.098], [7.346, 10.844, 8.109], [2.419, 0.982, 6.784], [6.96, 4.901, 3.418], [9.068, 3.787, 4.583], [9.102, 1.683, 9.611], [9.557, 6.172, 1.75], [7.279, 6.888, 6.035], [8.022, 0.498, 4.717], [1.306, 0.383, 9.062], [2.399, 4.991, 3.516], [4.645, 8.702, 0.898], [1.109, 6.012, 7.641], [5.292, 0.453, 8.958], [5.674, 9.154, 8.298]], "Si": [[4.082, 5.304, 3.62], [7.562, 5.574, 6.99], [0.156, 9.475, 6.018], [0.922, 4.494, 4.218], [10.464, 4.839, 1.292], [9.125, 3.241, 10.129], [0.993, 3.96, 10.121], [1.383, 10.206, 10.127], [9.484, 0.963, 5.444], [0.776, 6.81, 6.233], [4.726, 4.183, 6.473], [3.606, 9.929, 1.198], [2.647, 5.505, 8.198], [6.398, 3.965, 4.59]]}}, "structure_relaxed_by_dft": {"cubic_cell_side_angstrom": 11.02, "positions_angstrom": {"B": [[6.814, 5.022, 9.462], [0.662, 2.083, 3.992], [6.03, 10.415, 8.474], [4.634, 1.363, 1.377], [6.701, 1.164, 4.78], [2.268, 7.78, 9.368], [2.623, 10.619, 6.225], [5.106, 10.346, 5.438], [8.611, 6.964, 0.95], [9.007, 3.708, 6.098]], "La": [[2.191, 7.703, 3.659], [3.662, 1.641, 4.452], [8.129, 9.158, 6.403], [7.005, 2.07, 7.99], [4.495, 7.669, 6.476], [6.229, 8.13, 3.063], [2.507, 3.658, 1.517], [8.617, 1.859, 2.516], [5.48, 7.493, 10.099], [6.44, 4.333, 1.151], [9.899, 6.827, 8.855], [0.278, 10.637, 2.357], [9.072, 6.251, 4.392], [0.61, 2.107, 7.335], [3.537, 1.85, 9.42], [9.061, 10.237, 10.293]], "N": [[3.153, 6.783, 9.179], [2.066, 3.955, 8.888], [4.416, 6.911, 4.114], [10.556, 7.992, 6.48], [4.716, 3.971, 4.705], [0.605, 5.017, 0.224], [3.726, 5.336, 6.991], [10.415, 1.39, 4.0], [0.409, 5.97, 4.87], [9.076, 4.961, 6.808], [7.568, 3.839, 9.731], [1.4, 8.743, 9.519], [9.243, 3.534, 0.87], [10.095, 10.771, 6.284], [1.102, 3.073, 4.962], [5.606, 0.683, 5.458], [7.125, 6.116, 8.597], [9.304, 2.357, 6.542], [4.666, 2.501, 0.703], [6.475, 4.302, 6.392], [4.439, 0.26, 2.12], [3.724, 9.989, 5.561]], "O": [[4.634, 2.77, 7.425], [7.23, 6.826, 1.051], [2.99, 10.605, 10.86], [2.223, 7.534, 5.932], [5.974, 9.285, 5.193], [5.617, 5.179, 10.223], [1.511, 2.493, 10.904], [8.875, 8.686, 8.619], [8.278, 8.254, 3.833], [1.575, 1.706, 2.966], [9.213, 7.816, 0.112], [0.556, 9.379, 4.329], [9.055, 10.966, 1.606], [10.432, 3.383, 9.394], [0.258, 10.595, 10.993], [2.412, 9.432, 2.089], [4.424, 5.014, 2.105], [1.558, 9.915, 6.715], [0.079, 4.347, 2.786], [6.565, 2.338, 3.955], [7.301, 10.76, 8.021], [2.51, 0.988, 6.306], [6.835, 5.078, 3.447], [8.427, 3.769, 4.762], [8.662, 1.524, 9.922], [9.431, 6.078, 1.754], [7.251, 6.892, 6.055], [7.987, 0.611, 4.778], [1.613, 0.526, 8.921], [2.47, 5.048, 3.577], [4.781, 8.828, 0.959], [1.037, 6.004, 7.652], [5.342, 0.434, 9.036], [5.585, 9.113, 8.355]], "Si": [[4.187, 5.3, 3.719], [7.496, 5.586, 7.026], [0.174, 9.516, 5.951], [0.985, 4.572, 4.223], [10.368, 4.755, 1.323], [8.997, 3.085, 10.247], [0.879, 3.793, 10.096], [1.539, 10.345, 10.019], [9.498, 1.048, 5.431], [0.782, 6.857, 6.257], [4.73, 4.126, 6.507], [3.677, 10.004, 1.242], [2.569, 5.434, 8.199], [6.636, 3.963, 4.643]]}}, "run_times": ["melt and quench on the learned potential PET-MAD-S 1.6 (with VASP's single points, to correct its pressure), 6 runs (96 to 103 atoms): 4,363 to 9,505 s each on 4 vCPUs (AMD EPYC, Intel Xeon).", "r²SCAN+rVV10 relaxation in VASP, 6 runs (96 to 103 atoms): 342 to 4,181 s each on 16 vCPUs (AMD EPYC, Intel Xeon).", "r²SCAN response to a field in VASP, 4 runs (96 to 103 atoms): 1,215 to 2,589 s each on 16 vCPUs (AMD EPYC, Intel Xeon).", "r²SCAN+rVV10 force constants in VASP, 4 runs (96 to 103 atoms): 851 to 1,412 s each on 16 vCPUs (AMD EPYC).", "r²SCAN+rVV10 elastic constants in VASP, 5 runs (96 to 101 atoms): 1,170 to 1,934 s each on 16 vCPUs (AMD EPYC).", "HSE06 levels in VASP, 4 runs (96 to 103 atoms): 173 to 331 s each on 16 vCPUs (AMD EPYC).", "r²SCAN optical spectrum in VASP, 4 runs (96 to 103 atoms): 774 to 1,358 s each on 16 vCPUs (AMD EPYC).", "r²SCAN+rVV10 elastic constants in VASP, with no result: 1,591 s on 16 vCPUs (AMD EPYC).", "a step, with no result: 3,695 s on 16 vCPUs (AMD EPYC)."]}